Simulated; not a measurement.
{"formula": "CaMnNiP2", "space_group": "I-4m2", "property": "plasma frequency and Fermi velocity", "method": {"name": "r²SCAN", "program": "The DFT code and BoltzTraP2 26.3.1", "known_error": "In our tests on 28 metals, its plasma frequencies missed the measured ones by 13% in the median and were mostly too high, most of all in the magnets Fe and FeSn, at 1.7 and 2.6 times the measured."}, "notes": ["BoltzTraP2 interpolated the bands from 264 irreducible k-points. The sums over the Fermi surface are at 300 K, without spin–orbit coupling. The plasma frequency is Drude's, unscreened. All electrons are taken to have one mean free path λ, which isn't calculated. Correlations that make electrons heavier are left out.", "These are the figures of the magnetic order that is given, and can change much with that order.", "The remaining notes are on the crystal's structure and ground state.", "r²SCAN can give a metal moments that are too large, or that the real one lacks, and can choose the wrong order."], "values": {"plasma_frequency_eV": 3.49, "rms_fermi_velocity_1e5_m_per_s": 3.97, "resistivity_times_mean_free_path_1e-16_ohm_m2": 18.9, "lowest_plasma_frequency_eV": 3.16, "highest_plasma_frequency_eV": 4.07, "resistivity_times_mean_free_path_along_best_axis_1e-16_ohm_m2": 12.9, "resistivity_times_mean_free_path_along_worst_axis_1e-16_ohm_m2": 24.7, "spin_polarisation_of_current_percent": 73}, "structure": {"cell": {"a": 3.92, "c": 9.918}, "sites": [["Ca", "2a", 0, 0, 0], ["Mn", "2c", 0, 0.5, 0.25], ["Ni", "2d", 0, 0.5, 0.75], ["P", "4e", 0, 0, 0.3764]], "relaxed_in": "r²SCAN", "starting_structure": "a calculated one from the Alexandria database"}, "ground_state": {"method": "r²SCAN", "program": "dft", "energy_above_hull_meV_per_atom": 87, "magnetic_order": "ferromagnetic"}, "notes_on_the_results": {"notes": ["The plasma frequency is 3.16 eV in the ab plane and 4.07 along c, with a root mean square of 3.49.", "The resistivity times λ is 24.7 × 10⁻¹⁶ Ω m² in the ab plane and 12.9 along c, with a harmonic mean of 18.9.", "The mean plasma frequency is 3.24 eV for the majority spin and 1.29 eV for the minority spin, which add in squares. In these sums the two spins have 0.19 and 0.26 states per eV and atom, with root-mean-square velocities of 5.63 and 1.94 × 10⁵ m/s. With one relaxation time, the current's spin polarisation is 73%, in favour of the majority spin."]}, "run_times": {"this_property": ["r²SCAN single point with band energies (5 atoms, 1,200 k-points, bands at 100 k-points, spin-polarised): 27 s on 4 vCPUs (AMD EPYC).", "r²SCAN single point with band energies, 2 runs (5 atoms, 1,200 k-points, spin-polarised): 16 s (bands at 264 k-points) and 16 s (bands at 320 k-points) on 16 vCPUs (AMD EPYC).", "BoltzTraP2, band interpolation and Boltzmann transport, 2 runs (5 atoms, 8 bands): 9 s (100 irreducible k-points) and 9 s (264 irreducible k-points) on 4 vCPUs (AMD EPYC).", "Together these used 12 vCPU-minutes."]}}